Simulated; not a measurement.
{"formula": "Zr3(AsO4)4(O2)2", "space_group": "P-1", "property": "altermagnetism and spin splitting", "method": {"name": "r²SCAN", "program": "dft", "known_error": "Its classing of a given order agreed with a second analysis for all 137 antiferromagnets in our tests, so it is as sure as the calculated order and structure."}, "notes": ["The remaining notes are on the crystal's structure and ground state.", "Where the moments lie on non-metals, the gap in r²SCAN can be far narrower than a hybrid functional's.", "r²SCAN can choose the wrong magnetic order, or give one to a crystal that really has none."], "structure": {"cell": {"a": 5.564, "b": 8.879, "c": 9.444, "alpha": 111.51, "beta": 90.56, "gamma": 90.64}, "sites": [["Zr", "1a", 0, 0, 0], ["Zr", "2i", 0.2748, 0.7251, 0.4235], ["As", "2i", 0.2065, 0.3115, 0.3444], ["As", "2i", 0.2393, 0.1339, 0.7073], ["O", "2i", 0.0236, 0.2626, 0.704], ["O", "2i", 0.0712, 0.6738, 0.5866], ["O", "2i", 0.182, 0.0812, 0.8601], ["O", "2i", 0.1955, 0.1546, 0.1732], ["O", "2i", 0.2363, 0.9674, 0.5506], ["O", "2i", 0.2647, 0.6471, 0.9335], ["O", "2i", 0.2856, 0.79, 0.96], ["O", "2i", 0.2869, 0.4754, 0.3074], ["O", "2i", 0.4101, 0.2716, 0.4557], ["O", "2i", 0.4905, 0.7742, 0.2637]], "relaxed_in": "r²SCAN", "starting_structure": "a calculated one from the Alexandria database"}, "values": {"is_altermagnet": false, "largest_spin_moment_within_a_sphere_μB": 0.64}, "ground_state": {"method": "r²SCAN", "program": "dft", "energy_above_hull_meV_per_atom": 74, "magnetic_order": "antiferromagnetic"}, "notes_on_the_results": {"notes": ["In the calculated order, spins are parallel out to 1.20 Å, and opposed in all of the O6–O6 pairs at 4.21 Å and in all of the O7–O7 pairs at 4.23 Å. An element's sites are numbered as they come in the structure. The real crystal's pattern can be another.", "It isn't an altermagnet, since an inversion takes one spin's atoms to the other's, which makes the two spins' bands the same at every k-point. None of the orders that were searched is one."]}}